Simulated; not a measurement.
{"formula": "Cu3(TeO3)2Cl2", "space_group": "C2/m", "property": "magnetic ordering temperature, exchange couplings and magnons", "method": {"name": "r²SCAN linear response, with a classical Monte Carlo", "program": "The DFT code and UppASD 6.0.2"}, "notes": ["The spins are turned slightly, with all the electrons free to relax, and the energy is mapped on E = −Σ J e·e over pairs of unit vectors, so a positive J favours parallel spins.", "The magnons are from linear spin-wave theory without anisotropy.", "The response leaves out the U with which the crystal was relaxed.", "The Curie–Weiss temperature is much rougher than an ordering temperature, and can have the wrong sign where couplings compete.", "A coupling's neighbours are the number of such pairs that an atom of its first site has, on average.", "An element's sites are numbered as they come in the structure.", "The values leave out spin–orbit coupling.", "The remaining notes are on the crystal's structure and ground state.", "In our tests on ten oxides and oxychlorides of divalent Cu, the gap in r²SCAN with a U missed measured ones by 0.4 eV on average, and was from 1.0 too narrow to 0.4 too wide.", "r²SCAN+U+rVV10 can choose the wrong magnetic order, or give one to a crystal that really has none."], "structure": {"cell": {"a": 9.268, "b": 6.249, "c": 7.813, "beta": 108.12}, "sites": [["Cu", "2a", 0, 0, 0], ["Cu", "4i", 0.4169, 0, 0.1483], ["Te", "4i", 0.1619, 0, 0.7252], ["Cl", "4i", 0.291, 0, 0.3596], ["O", "4i", 0.3611, 0, 0.8681], ["O", "8j", 0.0814, 0.1958, 0.8598]], "relaxed_in": "r²SCAN+U+rVV10 (U = 3 eV on Cu)", "starting_structure": "a calculated one, made by putting other elements into a structure from the Materials Project or the Crystallography Open Database and relaxing it with the learned potential PET-OMat"}, "values": {"neel_temperature_K": 64, "mean_field_temperature_K": 212, "curie_weiss_temperature_K": -190, "model_keeps_the_order": true, "magnon_bandwidth_meV": 209, "fastest_magnon_speed_km_per_s": 22, "slowest_magnon_speed_km_per_s": 3.9, "mean_spins_with_what_they_induce_μB": {"Cu1": 0.81, "Cu2": 0.9}, "chief_couplings": [{"pair": "Cu2–Cu2", "distance_Å": 3.16, "neighbours": 1, "spins": "parallel", "J_meV": 6.8}, {"pair": "Cu2–Cu2", "distance_Å": 6.25, "neighbours": 2, "spins": "parallel", "J_meV": -5.7}, {"pair": "Cu2–Cu2", "distance_Å": 7.75, "neighbours": 2, "spins": "opposed", "J_meV": -1.1}, {"pair": "Cu1–Cu2", "distance_Å": 3.5, "neighbours": 4, "spins": "opposed", "J_meV": -18.5}, {"pair": "Cu1–Cu2", "distance_Å": 3.67, "neighbours": 2, "spins": "parallel", "J_meV": 0.19}, {"pair": "Cu1–Cu1", "distance_Å": 6.25, "neighbours": 2, "spins": "parallel", "J_meV": 2.5}]}, "ground_state": {"method": "r²SCAN+U+rVV10", "program": "dft", "energy_above_hull_meV_per_atom": 21, "magnetic_order": "antiferromagnetic"}, "notes_on_the_results": {"notes": ["In this calculation it is an insulator.", "All of one atom's couplings add up to: Cu1 +79.9, Cu2 +36.1 meV. In such a sum each counts as positive where it favours this order. The model fades them out between 7 and 14 Å, and each sum is of the faded ones, though the chief couplings are given whole. In the model, parallel spins lie 51 meV per spin above this order, with the structure held.", "In the model this order is stable against every small turn, so no spiral, canting or other order lies lower.", "The response is on a k-mesh of 48 points, with a smearing of 0.05 eV.", "With the same couplings, quantum spins that all had one S would have mean-field and Curie–Weiss temperatures (S + 1)/S times as large as these classical ones. But the model's moments differ in size, and if the real spins do too, no such factor holds.", "On Cu, r²SCAN's magnons are probably too high, as Sr₂CuO₂Cl₂'s are by nearly half."]}, "run_times": {"this_property": ["r²SCAN single point (26 atoms, 36 k-points, spin-polarised, light settings): 11 s on 16 vCPUs (AMD EPYC).", "r²SCAN single point with exchange couplings (26 atoms, 48 k-points, spin-polarised): 3.0 min on 16 vCPUs (Intel Xeon).", "UppASD, classical Heisenberg Monte Carlo temperature scan with the model's ground state and spin waves (6 spins and 470 couplings per cell, supercells of some thousands of spins): 2.2 min on 2 vCPUs (AMD EPYC).", "Together these used 55 vCPU-minutes."]}}